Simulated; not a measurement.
{"series": "on β-Si₃N₄(0001) with 6.0 NH₂ and 6.0 NH per nm²: first AlMe₃ monomer binds at N–H and loses Me as CH₄; then NH₃ replaces the grafted group's Me with NH₂, releasing CH₄ (twice); and in this step SiH₂L₂ binds at the grafted group's N–H and loses L as HL", "what_changes": "the ligand L", "about": "These values are gathered from the members' own records, and the series may have further members that aren't given here. A pair of members is compared in the methods that have both. The methods disagree on it if two put it in opposite orders, each by more than any stated margin, and it's otherwise too close to tell if one is within that margin. Signs are counted likewise. A percentage is null where the mean size is within the margin. Agreement between methods doesn't show that they're right.", "quantities": [{"quantity": "the adsorption energy, in eV", "methods_and_checks": ["Plane-wave PAW DFT on slabs in VASP 6.6.1, with no zero-point terms. A learned potential proposed the structures, r²SCAN+rVV10 converged them, and any other method is a single point on those. This sort of step missed our check against measurements. Against 4 measured apparent activation energies, of silanes with silica's OH and of water with Al–CH₃, with zero-point terms added, r²SCAN+rVV10 was off by 0.27 eV on average (31% of their mean size), and too low in 2. On the same structures the error was 0.26 eV (30%) in HSE06-D3(BJ), 0.28 eV (33%) in rev-vdW-DF2, 0.48 eV (56%) in RPBE. Of 5 differences over 0.3 eV between those cases, r²SCAN+rVV10 had the right sign in 3, and was off by 0.45 eV (55%) on average. One reference was measured in supercritical CO₂, and one is our slope through two measured rates. No barrier of a metal precursor, or on a nitride, was checked. As a rough test of energies, one molecule's ligand exchanges in r²SCAN+rVV10 released this share of a whole cycle's measured heat, which includes the film's condensation: 72% for Al₂O₃. These checks, and any counts of repeated searches, are from calculations in our DFT code, another code. On our DFT code's structures for 81 cases, VASP's barriers and energies differed from that code's by a mean 0.016 eV in r²SCAN+rVV10 (1.4% of their mean size), by 0.009 eV or less in HSE06-D3(BJ) and RPBE (under 1%), and by 0.031 eV in rev-vdW-DF2 (3%). In the 38 quickest of 64 cases that were repeated whole, r²SCAN+rVV10's values differed by a median 0.013 eV (1%). But three of those searches ended with another path or site, and had values up to fourfold, or 1.5 eV, apart. RPBE has no dispersion term, so can put a state that dispersion binds, as it does a large adsorbed molecule, far too high. The methods' agreement is therefore also counted without it."], "members": [{"member": "Cl", "r²SCAN+rVV10": -1.37, "HSE06-D3(BJ)": -1.48, "rev-vdW-DF2": -1.29, "RPBE": -0.51}, {"member": "I", "note": "Its own record lists a doubt. Its path starts with one bond already parted, for which no saddle was located.", "r²SCAN+rVV10": -1.69, "HSE06-D3(BJ)": -1.9, "rev-vdW-DF2": -1.58, "RPBE": -0.72}], "agreement": {"margin": 0.03, "all methods but RPBE": {"on_each_member's_sign": {"agree": 2, "disagree": 0}, "on_each_pair's_order": {"agree": 1, "disagree": 0}}, "all methods": {"on_each_member's_sign": {"agree": 2, "disagree": 0}, "on_each_pair's_order": {"agree": 1, "disagree": 0}}, "HSE06-D3(BJ) against r²SCAN+rVV10": {"on_each_member's_sign": {"agree": 2, "disagree": 0}, "on_each_pair's_order": {"agree": 1, "disagree": 0}, "mean_difference": -0.16, "mean_absolute_difference_as_percent_of_the_mean_size": 10.5, "mean_absolute_difference_in_changes_between_members_as_percent_of_their_mean_size": 31.3}, "rev-vdW-DF2 against r²SCAN+rVV10": {"on_each_member's_sign": {"agree": 2, "disagree": 0}, "on_each_pair's_order": {"agree": 1, "disagree": 0}, "mean_difference": 0.095, "mean_absolute_difference_as_percent_of_the_mean_size": 6.2, "mean_absolute_difference_in_changes_between_members_as_percent_of_their_mean_size": 9.4}, "RPBE against r²SCAN+rVV10": {"on_each_member's_sign": {"agree": 2, "disagree": 0}, "on_each_pair's_order": {"agree": 1, "disagree": 0}, "mean_difference": 0.915, "mean_absolute_difference_as_percent_of_the_mean_size": 59.8, "mean_absolute_difference_in_changes_between_members_as_percent_of_their_mean_size": 34.4}}}, {"quantity": "the reaction energy, in eV", "methods_and_checks": ["Plane-wave PAW DFT on slabs in VASP 6.6.1, with no zero-point terms. A learned potential proposed the structures, r²SCAN+rVV10 converged them, and any other method is a single point on those. This sort of step missed our check against measurements. Against 4 measured apparent activation energies, of silanes with silica's OH and of water with Al–CH₃, with zero-point terms added, r²SCAN+rVV10 was off by 0.27 eV on average (31% of their mean size), and too low in 2. On the same structures the error was 0.26 eV (30%) in HSE06-D3(BJ), 0.28 eV (33%) in rev-vdW-DF2, 0.48 eV (56%) in RPBE. Of 5 differences over 0.3 eV between those cases, r²SCAN+rVV10 had the right sign in 3, and was off by 0.45 eV (55%) on average. One reference was measured in supercritical CO₂, and one is our slope through two measured rates. No barrier of a metal precursor, or on a nitride, was checked. As a rough test of energies, one molecule's ligand exchanges in r²SCAN+rVV10 released this share of a whole cycle's measured heat, which includes the film's condensation: 72% for Al₂O₃. These checks, and any counts of repeated searches, are from calculations in our DFT code, another code. On our DFT code's structures for 81 cases, VASP's barriers and energies differed from that code's by a mean 0.016 eV in r²SCAN+rVV10 (1.4% of their mean size), by 0.009 eV or less in HSE06-D3(BJ) and RPBE (under 1%), and by 0.031 eV in rev-vdW-DF2 (3%). In the 38 quickest of 64 cases that were repeated whole, r²SCAN+rVV10's values differed by a median 0.013 eV (1%). But three of those searches ended with another path or site, and had values up to fourfold, or 1.5 eV, apart. RPBE has no dispersion term, so can put a state that dispersion binds, as it does a large adsorbed molecule, far too high. The methods' agreement is therefore also counted without it."], "members": [{"member": "Cl", "r²SCAN+rVV10": -0.12, "HSE06-D3(BJ)": -0.19, "rev-vdW-DF2": -0.1, "RPBE": 0.17}, {"member": "I", "note": "Its own record lists a doubt.", "r²SCAN+rVV10": -0.37, "HSE06-D3(BJ)": -0.4, "rev-vdW-DF2": -0.32, "RPBE": 0.04}], "agreement": {"margin": 0.03, "all methods but RPBE": {"on_each_member's_sign": {"agree": 2, "disagree": 0}, "on_each_pair's_order": {"agree": 1, "disagree": 0}}, "all methods": {"on_each_member's_sign": {"agree": 0, "disagree": 2}, "on_each_pair's_order": {"agree": 1, "disagree": 0}}, "HSE06-D3(BJ) against r²SCAN+rVV10": {"on_each_member's_sign": {"agree": 2, "disagree": 0}, "on_each_pair's_order": {"agree": 1, "disagree": 0}, "mean_difference": -0.05, "mean_absolute_difference_as_percent_of_the_mean_size": 20.4, "mean_absolute_difference_in_changes_between_members_as_percent_of_their_mean_size": 16.0}, "rev-vdW-DF2 against r²SCAN+rVV10": {"on_each_member's_sign": {"agree": 2, "disagree": 0}, "on_each_pair's_order": {"agree": 1, "disagree": 0}, "mean_difference": 0.035, "mean_absolute_difference_as_percent_of_the_mean_size": 14.3, "mean_absolute_difference_in_changes_between_members_as_percent_of_their_mean_size": 12.0}, "RPBE against r²SCAN+rVV10": {"on_each_member's_sign": {"agree": 0, "disagree": 2}, "on_each_pair's_order": {"agree": 1, "disagree": 0}, "mean_difference": 0.35, "mean_absolute_difference_as_percent_of_the_mean_size": 142.9, "mean_absolute_difference_in_changes_between_members_as_percent_of_their_mean_size": 48.0}}}]}